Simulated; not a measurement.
{"formula": "Na2PdF4", "space_group": "P2_1/c", "property": "elastic stiffness", "method": {"name": "r²SCAN, from the stresses under strains of about 1% with the atoms relaxed, at 0 K", "program": "dft", "known_error": "In our tests of r²SCAN on semiconductors and insulators without moments, the bulk modulus was typically 6% from the measured one (167 crystals), and the shear modulus 4%, mostly too high (57)."}, "notes": ["The constants are the independent ones, in Voigt's notation, with x along a and y in the plane of a and b.", "The first three moduli are a polycrystal's, as Hill's means of Reuss's and Voigt's bounds, and they give the sound speeds and the Debye temperature. The hydrostatic bulk modulus is a single crystal's, in the limit of zero pressure. The minimum conductivity is Cahill's estimate of what vibrations alone would carry in the same solid fully disordered, at high temperature, and isn't the crystal's.", "An elastically stable crystal can still have unstable vibrations.", "The remaining notes are on the crystal's structure and ground state.", "In our tests on compounds of Rh, Ir, Pd, Pt or Au with oxygen or a halogen, the gap in r²SCAN was typically 30 to 50% narrower than HSE06's, which may itself be too wide."], "caution": "The crystal's structure or ground state is in some doubt; see the notes after the results.", "structure": {"cell": {"a": 3.396, "b": 5.581, "c": 9.929, "beta": 93.99}, "sites": [["Na", "4e", 0.2795, 0.0437, 0.3488], ["Pd", "2a", 0, 0, 0], ["F", "4e", 0.2153, 0.1942, 0.5738], ["F", "4e", 0.2166, 0.6796, 0.661]], "relaxed_in": "r²SCAN", "starting_structure": "a calculated one from the Materials Project"}, "values": {"bulk_modulus_GPa": 44.4, "shear_modulus_GPa": 17.5, "young_modulus_GPa": 46.5, "poisson_ratio": 0.33, "elastically_stable": true, "elastic_constants_GPa": {"C11": 57.7, "C12": 39.2, "C13": 29.8, "C22": 108, "C23": 32.0, "C33": 59.1, "C44": 17.6, "C55": 13.8, "C66": 20.6, "C15": 1.4, "C25": 3.7, "C35": 8.5, "C46": 1.7}, "density_g_per_cm3": 4.04, "hydrostatic_bulk_modulus_GPa": 41.4, "bulk_modulus_bounds_GPa": [41.4, 47.4], "shear_modulus_bounds_GPa": [16.4, 18.7], "universal_anisotropy_index": 0.82, "bulk_over_shear_modulus": 2.53, "young_moduli_along_x_y_z_GPa": [36.2, 78.2, 38.0], "linear_compressibilities_along_x_y_z_per_TPa": [9.65, 2.51, 12.0], "longitudinal_sound_speed_km_per_s": 4.1, "transverse_sound_speed_km_per_s": 2.08, "mean_sound_speed_km_per_s": 2.34, "debye_temperature_K": 293, "minimum_lattice_thermal_conductivity_W_per_m_K": 0.81}, "ground_state": {"method": "r²SCAN", "program": "dft", "energy_above_hull_meV_per_atom": 0, "magnetic_order": "none"}, "notes_on_the_results": {"notes": ["The remaining notes are on the crystal's structure and ground state.", "One compound that might be among its lowest competing phases, Na₁₇Pd₁₅F₄₈ (from the Materials Project, space group P1, with 160 atoms in its primitive cell), went uncalculated, so the energy above the hull may be too low."]}, "run_times": {"this_property": ["r²SCAN relaxation in a fixed cell for the elastic constants, 9 runs (14 atoms, 112 k-points): from 9 s (1 step) to 18 s (4 steps) on 16 vCPUs (AMD EPYC), summing to 2.0 min."]}}